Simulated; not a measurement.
{"material": "Mo₀.₇₅W₀.₂₅Te₂ on WTeS", "family": "stacked monolayers of transition-metal dichalcogenides", "design": {"first": "WTeS", "second": "Mo0.75W0.25Te2"}, "what": "The band offsets of one monolayer on another. The barrier for an electron is the second sheet's conduction edge less the first's, and for a hole the first's valence edge less the second's. Where a sheet's two faces are of different elements, the one named last faces the other sheet. A polar sheet's free structure may be given either way up. No sheet's stability was tested. Structures are Cartesian, in Å.", "method": "Each free sheet is relaxed in r²SCAN+rVV10 within its structure type, after a rough relaxation in PBEsol. Its band edges against the vacuum are HSE06's, with r²SCAN's shift by spin–orbit coupling. A slightly strained common cell, relaxed in r²SCAN+rVV10, adds the dipole that joining makes. It stands for a twisted or incommensurate stack, on which the spacing and binding depend. The sheets' mixing of states and screening of each other are left out, as are excitons, and an alloy is one ordered cell. All is in VASP, without spin polarisation.", "check_against_measurements": {"summary": "Five measured barriers for electrons, all between dichalcogenides of Mo, W or Pt, were missed by 0.07 eV on average, and the difference between two that share a sheet by 0.13 eV, against 0.29 for predicting no change. Three are differences of excitons' energies that neglect their binding, so are probably too small (Baranowski 2017, Catanzaro 2023, Zhao 2024), one is converted from a valence offset (Li 2021, with Goryca 2019's gaps), and the only one from tunnelling spectra was missed by 0.26 eV (Zhang 2025). No polar sheet, no sheet of Zr, Hf or Pd, and no gap or binding energy was checked.", "properties": {"barrier for electrons": {"bar": "missed, with only five measured junctions and four independent changes, where it asks for six of each (their error in a change was 0.13 eV, against 0.29 for predicting none)", "least_change_taken_as_resolved": "0.3 eV"}}, "failed": {"barrier for holes": "an error in a change of 1.12 eV, against a bar of 0.35 and 1.07 for predicting no change, mostly through three doubtful measurements among nine"}}, "warnings": ["The telluride alloy is in its prismatic form. Grown crystals with over about 8% of W are distorted semimetals instead (Rhodes et al., arXiv:1610.02480)."], "first": {"name": "WTeS", "formula": "WTeS", "structure_type": "trigonal prisms, like MoS₂", "edges_against_the_facing_vacuum_eV": {"r2SCAN": {"valence": -5.868, "conduction": -4.512}, "HSE06": {"valence": -6.12, "conduction": -4.383}, "HSE06_with_spin_orbit_shift": {"valence": -6.078, "conduction": -4.428}}, "edges_in_this_cell's_zone": ["0.06 Å⁻¹ from Γ", "K"], "gap_eV": 1.649, "least_direct_gap_eV": 1.746, "vacuum_rise_from_far_to_facing_side_eV": 1.481, "before_relaxing": {"symbols": ["S", "W", "Te"], "cell": [[3.1702, 0.0, 0.0], [-1.5851, 2.745474, 0.0], [0.0, 0.0, 17.635568]], "positions": [[0.0, 1.830316, 7.0], [0.0, 0.0, 8.583144], [0.0, 1.830316, 10.635568]]}, "relaxed": {"symbols": ["S", "W", "Te"], "cell": [[3.349885, 0.0, 0.0], [-1.674943, 2.901086, 0.0], [0.0, 0.0, 17.371237]], "positions": [[-0.0, 1.934057, 7.0], [-0.0, 0.0, 8.476005], [-0.0, 1.934057, 10.371237]]}}, "second": {"name": "Mo0.75W0.25Te2", "formula": "Mo3WTe8", "structure_type": "trigonal prisms, with the metals ordered in a 2×2 cell", "edges_against_the_facing_vacuum_eV": {"r2SCAN": {"valence": -4.986, "conduction": -3.826}, "HSE06": {"valence": -5.167, "conduction": -3.675}, "HSE06_with_spin_orbit_shift": {"valence": -5.002, "conduction": -3.675}}, "edges_in_this_cell's_zone": ["K", "K"], "gap_eV": 1.328, "least_direct_gap_eV": 1.328, "vacuum_rise_from_far_to_facing_side_eV": 0.0, "before_relaxing": {"symbols": ["Te", "Mo", "Te", "Te", "Mo", "Te", "Te", "Mo", "Te", "Te", "W", "Te"], "cell": [[7.1788, 0.0, 0.0], [-3.5894, 6.217023, 0.0], [0.0, 0.0, 17.58497]], "positions": [[0.0, 2.072341, 7.0], [0.0, 0.0, 8.792485], [0.0, 2.072341, 10.58497], [-1.7947, 5.180853, 7.0], [-1.7947, 3.108512, 8.792485], [-1.7947, 5.180853, 10.58497], [3.5894, 2.072341, 7.0], [3.5894, 0.0, 8.792485], [3.5894, 2.072341, 10.58497], [1.7947, 5.180853, 7.0], [1.7947, 3.108512, 8.792485], [1.7947, 5.180853, 10.58497]]}, "relaxed": {"symbols": ["Te", "Mo", "Te", "Te", "Mo", "Te", "Te", "Mo", "Te", "Te", "W", "Te"], "cell": [[7.085791, 0.0, 0.0], [-3.542896, 6.136475, 0.0], [0.0, 0.0, 17.594649]], "positions": [[-0.000804, 2.045028, 7.001864], [-3.540286, 6.134969, 8.797324], [-0.000804, 2.045028, 10.592785], [-1.771448, 5.113729, 7.0], [-1.771448, 3.071251, 8.797324], [-1.771448, 5.113729, 10.594649], [3.543699, 2.045028, 7.001864], [-0.00261, 6.134969, 8.797324], [3.543699, 2.045028, 10.592785], [1.771448, 5.114657, 7.001864], [1.771448, 3.068238, 8.797324], [1.771448, 5.114657, 10.592785]]}}, "alignment": "type II, with electrons in WTeS and holes in Mo₀.₇₅W₀.₂₅Te₂, 0.70 eV apart", "barriers_from_first_into_second_eV": {"electron": 0.624, "hole": -0.946}, "stack": {"principal_strains": [[0.0081, 0.0081], [-0.0079, -0.0079]], "spacing_A": 3.603, "rigid_binding_meV_per_A2": 17.74, "rise_of_second_sheet_by_the_dipole_eV": -0.129, "before_relaxing": {"symbols": ["S", "W", "Te", "S", "W", "Te", "S", "W", "Te", "S", "W", "Te", "S", "W", "Te", "S", "W", "Te", "S", "W", "Te", "S", "W", "Te", "S", "W", "Te", "S", "W", "Te", "S", "W", "Te", "S", "W", "Te", "S", "W", "Te", "Te", "Mo", "Te", "Te", "Mo", "Te", "Te", "Mo", "Te", "Te", "W", "Te", "Te", "Mo", "Te", "Te", "Mo", "Te", "Te", "Mo", "Te", "Te", "W", "Te", "Te", "Mo", "Te", "Te", "Mo", "Te", "Te", "Mo", "Te", "Te", "W", "Te"], "cell": [[12.175956, 0.0, 0.0], [-6.087979, 10.544687, 0.0], [0.0, 0.0, 24.457886]], "positions": [[-1.404919, 8.381674, 10.371237], [-2.809837, 9.733557, 8.895232], [-1.404919, 8.381674, 7.0], [1.873223, 7.570544, 10.371237], [0.468305, 8.922427, 8.895232], [1.873223, 7.570544, 7.0], [5.151365, 6.759415, 10.371237], [3.746447, 8.111298, 8.895232], [5.151365, 6.759415, 7.0], [8.429507, 5.948285, 10.371237], [7.024589, 7.300168, 8.895232], [8.429507, 5.948285, 7.0], [-0.468307, 5.137155, 10.371237], [-1.873225, 6.489038, 8.895232], [-0.468307, 5.137155, 7.0], [2.809835, 4.326025, 10.371237], [1.404917, 5.677908, 8.895232], [2.809835, 4.326025, 7.0], [6.087977, 3.514896, 10.371237], [4.68306, 4.866779, 8.895232], [6.087977, 3.514896, 7.0], [9.36612, 2.703766, 10.371237], [7.961202, 4.055649, 8.895232], [9.36612, 2.703766, 7.0], [0.468305, 1.892636, 10.371237], [-0.936612, 3.244519, 8.895232], [0.468305, 1.892636, 7.0], [3.746448, 1.081506, 10.371237], [2.34153, 2.433389, 8.895232], [3.746448, 1.081506, 7.0], [7.02459, 0.270377, 10.371237], [5.619672, 1.62226, 8.895232], [7.02459, 0.270377, 7.0], [4.214753, 10.003934, 10.371237], [8.897814, 0.81113, 8.895232], [4.214753, 10.003934, 7.0], [-4.683062, 9.192804, 10.371237], [0.0, 0.0, 8.895232], [-4.683062, 9.192804, 7.0], [5.384236, 1.927447, 17.456022], [0.308504, 7.20238, 15.660562], [5.384236, 1.927447, 13.865101], [-0.704664, 8.957239, 17.457886], [0.308504, 10.712098, 15.660562], [-0.704664, 8.957239, 13.863237], [2.338865, 3.685693, 17.456022], [-2.731001, 8.957239, 15.660562], [2.338865, 3.685693, 13.865101], [-3.749114, 10.71389, 17.456022], [3.353988, 1.927448, 15.660562], [-3.749114, 10.71389, 13.865101], [-0.703743, 5.442343, 17.456022], [0.308505, 0.172589, 15.660562], [-0.703743, 5.442343, 13.865101], [-0.704663, 1.927448, 17.457886], [0.308505, 3.682307, 15.660562], [-0.704663, 1.927448, 13.863237], [-3.749113, 7.200588, 17.456022], [9.444956, 1.927447, 15.660562], [-3.749113, 7.200588, 13.865101], [8.426843, 3.684099, 17.456022], [-2.73399, 5.442343, 15.660562], [8.426843, 3.684099, 13.865101], [5.384235, 8.957239, 17.456022], [6.396482, 3.687484, 15.660562], [5.384235, 8.957239, 13.865101], [5.383315, 5.442344, 17.457886], [6.396483, 7.197202, 15.660562], [5.383315, 5.442344, 13.863237], [8.426844, 0.170797, 17.456022], [3.356978, 5.442343, 15.660562], [8.426844, 0.170797, 13.865101], [2.338865, 7.198994, 17.456022], [3.353988, 8.957239, 15.660562], [2.338865, 7.198994, 13.865101]]}, "relaxed": {"symbols": ["S", "W", "Te", "S", "W", "Te", "S", "W", "Te", "S", "W", "Te", "S", "W", "Te", "S", "W", "Te", "S", "W", "Te", "S", "W", "Te", "S", "W", "Te", "S", "W", "Te", "S", "W", "Te", "S", "W", "Te", "S", "W", "Te", "Te", "Mo", "Te", "Te", "Mo", "Te", "Te", "Mo", "Te", "Te", "W", "Te", "Te", "Mo", "Te", "Te", "Mo", "Te", "Te", "Mo", "Te", "Te", "W", "Te", "Te", "Mo", "Te", "Te", "Mo", "Te", "Te", "Mo", "Te", "Te", "W", "Te"], "cell": [[12.175956, 0.0, 0.0], [-6.087979, 10.544687, 0.0], [0.0, 0.0, 24.569127]], "positions": [[-1.406774, 8.378212, 10.34871], [-2.810065, 9.733826, 8.886154], [-1.40486, 8.381665, 7.00053], [1.868311, 7.57263, 10.345212], [0.466874, 8.923297, 8.883587], [1.873332, 7.570361, 7.000211], [5.150075, 6.761379, 10.353429], [3.746017, 8.111461, 8.885526], [5.151375, 6.759578, 7.00135], [8.430988, 5.944491, 10.35275], [7.025231, 7.299515, 8.886653], [8.429496, 5.948416, 7.00089], [-0.466202, 5.135771, 10.342801], [-1.873893, 6.488382, 8.883546], [-0.468165, 5.137206, 7.0], [2.81208, 4.33026, 10.347708], [1.405493, 5.678126, 8.882676], [2.809814, 4.325986, 7.000388], [6.089489, 3.515511, 10.356133], [4.684295, 4.86774, 8.884773], [6.087946, 3.515012, 7.001136], [9.367625, 2.702104, 10.354338], [7.961811, 4.054877, 8.885085], [9.366456, 2.703788, 7.001286], [0.471828, 1.893759, 10.351412], [-0.936348, 3.243606, 8.884647], [0.468181, 1.892779, 7.001163], [3.748371, 1.082252, 10.355954], [2.342826, 2.434226, 8.885326], [3.746168, 1.081407, 7.001462], [7.021295, 0.269892, 10.354431], [5.619518, 1.622665, 8.885234], [7.024693, 0.270413, 7.000937], [4.21233, 10.004947, 10.354668], [8.896535, 0.810793, 8.885778], [4.214845, 10.003703, 7.001462], [-4.682616, 9.191699, 10.355466], [4.9e-05, -0.00035, 8.886337], [-4.682939, 9.192847, 7.001606], [5.385133, 1.927316, 17.567025], [0.309027, 7.203419, 15.763792], [5.38624, 1.926901, 13.951371], [-0.704758, 8.957211, 17.569018], [6.397572, 0.167891, 15.76283], [-0.70084, 8.960763, 13.955192], [2.33815, 3.68662, 17.567097], [-2.730474, 8.957907, 15.761826], [2.336031, 3.683091, 13.95799], [2.338364, 0.168273, 17.566967], [3.353905, 1.926322, 15.761106], [2.338214, 0.169089, 13.952162], [-0.702498, 5.442433, 17.567557], [0.308181, 0.17269, 15.761015], [-0.704948, 5.444708, 13.96172], [-0.704612, 1.927366, 17.568885], [0.307423, 3.681484, 15.763352], [-0.709064, 1.927892, 13.953035], [-3.749771, 7.201531, 17.567014], [9.444695, 1.928221, 15.762416], [-3.749148, 7.203972, 13.954416], [8.426171, 3.683148, 17.567127], [-2.735702, 5.443048, 15.76287], [8.423542, 3.684878, 13.952752], [5.385212, 8.957273, 17.566704], [6.395917, 3.687273, 15.762704], [5.385911, 8.95569, 13.952458], [5.383395, 5.442442, 17.569127], [6.396065, 7.196739, 15.761345], [5.383922, 5.43851, 13.95124], [8.426496, 0.171742, 17.567153], [3.357748, 5.440844, 15.763253], [8.427678, 0.172502, 13.952591], [2.338264, 7.197982, 17.56723], [3.354873, 8.957768, 15.76127], [2.341385, 7.195284, 13.960231]]}}, "run_times": ["r²SCAN+rVV10 relaxation of a free sheet in VASP, on 10×10 k-points (3 atoms): 247 s on 16 vCPUs (Intel Xeon).", "r²SCAN and HSE06 bands of a free sheet in VASP, on 18×18 k-points (3 atoms): 421 s on 16 vCPUs (AMD EPYC).", "r²SCAN bands of a free sheet with spin–orbit coupling in VASP, on 36×36 k-points (3 atoms): 406 s on 16 vCPUs (Intel Xeon).", "r²SCAN+rVV10 relaxation of a free sheet in VASP, on 5×5 k-points (12 atoms): 1,678 s on 16 vCPUs (AMD EPYC).", "r²SCAN and HSE06 bands of a free sheet in VASP, on 6×6 k-points (12 atoms): 240 s on 60 vCPUs (AMD EPYC).", "r²SCAN bands of a free sheet with spin–orbit coupling in VASP, on 6×6 k-points (12 atoms): 184 s on 60 vCPUs (Intel Xeon).", "r²SCAN+rVV10 search for the stack's spacing in VASP, on 2×2 k-points (75 atoms): 1,507 s on 60 vCPUs (AMD EPYC).", "r²SCAN+rVV10 relaxation of the stack in VASP, on 2×2 k-points (75 atoms): 948 s on 60 vCPUs (AMD EPYC).", "r²SCAN+rVV10 energy and dipole of the stack in VASP, on 2×2 k-points (75 atoms): 1,190 s on 60 vCPUs (Intel Xeon).", "r²SCAN+rVV10 energy and dipole of the stack's lower sheet in VASP, on 2×2 k-points (39 atoms): 796 s on 60 vCPUs (AMD EPYC).", "r²SCAN+rVV10 energy and dipole of the stack's upper sheet in VASP, on 2×2 k-points (36 atoms): 261 s on 60 vCPUs (Intel Xeon)."]}